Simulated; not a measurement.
{"formula": "Sr3Ca12Ag", "space_group": "P4/mmm", "property": "plasma frequency and Fermi velocity", "method": {"name": "r²SCAN", "program": "The DFT code and BoltzTraP2 26.3.1", "known_error": "In our tests on 28 metals, its plasma frequencies missed the measured ones by 13% in the median and were mostly too high, most of all in the magnets Fe and FeSn, at 1.7 and 2.6 times the measured."}, "notes": ["BoltzTraP2 interpolated the bands from 10098 irreducible k-points. The sums over the Fermi surface are at 300 K, without spin–orbit coupling. The plasma frequency is Drude's, unscreened. All electrons are taken to have one mean free path λ, which isn't calculated. Correlations that make electrons heavier are left out.", "These are the figures of the magnetic order that is given, and can change much with that order."], "caution": "The crystal's structure or ground state is in some doubt; see the notes after the results.", "values": {"plasma_frequency_eV": 2.93, "rms_fermi_velocity_1e5_m_per_s": 3.4, "resistivity_times_mean_free_path_1e-16_ohm_m2": 21.6, "lowest_plasma_frequency_eV": 2.51, "highest_plasma_frequency_eV": 3.11, "resistivity_times_mean_free_path_along_best_axis_1e-16_ohm_m2": 19.0, "resistivity_times_mean_free_path_along_worst_axis_1e-16_ohm_m2": 29.9, "spin_polarisation_of_current_percent": 0}, "structure": {"cell": {"a": 5.644, "c": 21.439}, "sites": [["Sr", "1a", 0, 0, 0], ["Sr", "2g", 0, 0, 0.2676], ["Ca", "1c", 0.5, 0.5, 0], ["Ca", "1d", 0.5, 0.5, 0.5], ["Ca", "2h", 0.5, 0.5, 0.2725], ["Ca", "4i", 0, 0.5, 0.1347], ["Ca", "4i", 0, 0.5, 0.4032], ["Ag", "1b", 0, 0, 0.5]], "relaxed_in": "r²SCAN", "starting_structure": "a calculated one from the Alexandria database"}, "ground_state": {"method": "r²SCAN", "program": "dft", "energy_above_hull_meV_per_atom": 73, "magnetic_order": "ferromagnetic"}, "notes_on_the_results": {"notes": ["The plasma frequency is 3.11 eV in the ab plane and 2.51 along c, with a root mean square of 2.93.", "The resistivity times λ is 19.0 × 10⁻¹⁶ Ω m² in the ab plane and 29.9 along c, with a harmonic mean of 21.6.", "The mean plasma frequency is 2.07 eV for the majority spin and 2.07 eV for the minority spin, which add in squares. In these sums the two spins have 0.53 and 0.68 states per eV and atom, with root-mean-square velocities of 3.64 and 3.20 × 10⁵ m/s. With one relaxation time, the current's spin polarisation is 0%.", "The remaining notes are on the crystal's structure and ground state.", "DFT often gives a metal weak moments that the real one lacks, so this one's may not be real."]}, "run_times": {"this_property": ["r²SCAN single point with band energies, 37 runs (16 atoms, 243 k-points, spin-polarised): from 93 s (bands at 24 k-points) to 9.5 min (bands at 631 k-points) on 16 vCPUs (Intel Xeon), summing to 2.6 h.", "BoltzTraP2, band interpolation and Boltzmann transport, 6 runs (16 atoms): from 3 s (33 bands, 24 irreducible k-points) to 25 s (33 bands, 1,445 irreducible k-points) on 4 vCPUs (AMD EPYC), summing to 50 s.", "BoltzTraP2, band interpolation and Boltzmann transport, 2 runs (16 atoms, 33 bands): 91 s (3,655 irreducible k-points) and 10 min (10,098 irreducible k-points) on 32 vCPUs (AMD EPYC).", "Together these used 49 vCPU-hours."]}}